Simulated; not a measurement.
{"formula": "CaCuP2O7", "space_group": "P2_1/c", "property": "electronic permittivity and Born charges", "method": {"name": "HSE06 perturbation theory, with the ions held, on the structure from r²SCAN, in its magnetic order", "program": "dft", "known_error": "In our tests of HSE06 on 15 magnetic insulators, beside four in which it gave no value or didn't finish, the electronic permittivity was typically 6% from the measured one, and no crystal's mean error was much over 10%, except in two compounds of Eu, whose values were 20 and 51% too high."}, "notes": ["The indices and the reflectance, at normal incidence, hold well below the gap and above the vibrations, and the polarisability is by Clausius and Mossotti's relation. A single permittivity is a mean over directions, and the single index and the reflectance follow from the mean electronic permittivity. The principal indices are listed lowest first, and the birefringence is their spread.", "Tensors have x along a and y in the plane of a and b, and a Born tensor is that of the atom at its site's listed position, with a row for each direction of the field. An element's sites are numbered in the structure's order.", "The structure's stability wasn't tested in HSE06.", "The remaining notes are on the crystal's structure and ground state.", "r²SCAN can choose the wrong magnetic order, or give one to a crystal that really has none."], "caution": "The crystal's structure or ground state is in some doubt; see the notes after the results.", "values": {"electronic_permittivity": 2.83, "refractive_index": 1.68, "principal_refractive_indices": [1.644, 1.701, 1.703], "birefringence": 0.059, "reflectance_below_the_gap": 0.065, "electronic_polarisability_Å3_per_formula_unit": 11.7, "electronic_permittivity_tensor": [[2.74, 0, -0.08], [0, 2.9, 0], [-0.08, 0, 2.85]], "born_charges_e": [{"site": "Ca", "mean": 2.55, "tensor": [[2.74, 0.04, 0], [-0.08, 2.42, 0.07], [-0.04, 0.17, 2.5]]}, {"site": "Cu", "mean": 2.14, "tensor": [[1.93, 0.1, -0.31], [0.26, 2.31, 0.1], [-0.14, 0.2, 2.18]]}, {"site": "P1", "mean": 3.59, "tensor": [[3.51, -0.11, 0.23], [0.14, 3.7, -0.3], [-0.53, 0.61, 3.57]]}, {"site": "P2", "mean": 3.62, "tensor": [[3.14, -0.05, -0.18], [-0.25, 4.08, -0.6], [0.14, 0.22, 3.63]]}, {"site": "O1", "mean": -1.69, "tensor": [[-1.76, -0.07, -0.44], [-0.15, -1.14, 0.08], [-0.4, 0.02, -2.17]]}, {"site": "O2", "mean": -1.67, "tensor": [[-2.12, 0.04, 0.36], [0, -1.59, 0.09], [0.36, -0.06, -1.29]]}, {"site": "O3", "mean": -1.69, "tensor": [[-1.44, -0.15, 0.39], [-0.27, -1.98, 0.52], [0.48, 0.33, -1.63]]}, {"site": "O4", "mean": -1.79, "tensor": [[-0.89, -0.22, 0.14], [-0.15, -2.41, 0.98], [0.14, 1.02, -2.07]]}, {"site": "O5", "mean": -1.73, "tensor": [[-1.61, 0.35, -0.2], [0.34, -1.59, 0.25], [-0.35, 0.37, -2.0]]}, {"site": "O6", "mean": -1.64, "tensor": [[-2.23, -0.25, 0.05], [-0.21, -1.12, 0], [0.38, 0.19, -1.57]]}, {"site": "O7", "mean": -1.69, "tensor": [[-1.25, -0.22, -0.04], [-0.35, -2.68, 0.19], [-0.04, 0.37, -1.15]]}]}, "structure": {"cell": {"a": 5.233, "b": 8.035, "c": 13.256, "beta": 111.72}, "sites": [["Ca", "4e", 0.0126, 0.1786, 0.2242], ["Cu", "4e", 0.3163, 0.64, 0.6109], ["P", "4e", 0.3265, 0.2011, 0.0148], ["P", "4e", 0.4108, 0.0277, 0.6643], ["O", "4e", 0.1158, 0.1851, 0.9018], ["O", "4e", 0.1782, 0.0434, 0.7054], ["O", "4e", 0.2517, 0.1021, 0.0995], ["O", "4e", 0.3108, 0.1059, 0.5455], ["O", "4e", 0.3303, 0.6229, 0.7657], ["O", "4e", 0.3738, 0.6653, 0.4716], ["O", "4e", 0.498, 0.6496, 0.1547]], "relaxed_in": "r²SCAN", "starting_structure": "a measured one from the Crystallography Open Database"}, "ground_state": {"method": "r²SCAN", "program": "dft", "energy_above_hull_meV_per_atom": 0, "magnetic_order": "antiferromagnetic"}, "notes_on_the_results": {"notes": ["The remaining notes are on the crystal's structure and ground state.", "Learned potentials relaxed some other structures of this formula and put them higher, and DFT didn't calculate them, so one may still be lower.", "Without a U, the gap in r²SCAN of a compound with moments on an open d shell can be several times too narrow."]}, "run_times": {"this_property": ["HSE06 single point (44 atoms, 12 k-points, spin-polarised): 61 s on 16 vCPUs (AMD EPYC).", "HSE06 DFPT permittivity and Born charges with their ground state (44 atoms, 12 k-points, spin-polarised): 27 min on 32 vCPUs (AMD EPYC).", "Together these used 15 vCPU-hours."]}}